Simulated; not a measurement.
{"formula": "AgMnInCl6", "space_group": "P4_2nm", "property": "orbital make-up of the electronic states", "method": {"name": "r²SCAN+U (U = 1.7 eV on Mn), with Löwdin's projections of the states", "program": "our DFT code", "known_error": "In our tests on eleven compounds of Cr to Ni, VASP's U, which acts on other orbitals than our DFT code's, gave the d states 1 to 9 points more of the valence edge, in one made the lowest empty state another band's, and moved the d states' centre up by up to 0.4 eV and the anion's p down by up to 0.6 in the five where those were compared, while another choice of orbitals often changes a share by 10 to 60% of itself."}, "notes": ["Our DFT code projects the states on free atoms' orbitals, made orthogonal by Löwdin's method, and our own script averages over energy, so counts and shares are approximate.", "A shell's centre is the mean energy of the middle 80% of its filled states, over all its element's atoms, and its marks are the means around their 10% and 90% points. Its count includes its share of the bonds, so a formally empty shell has one too.", "Energies are from the valence-band top, and states are counted down to −12 eV, or −17 for In 5s, In 5p and Cl 3p. A shell may have gaps between its marks, so its centre is a mean and needn't be a level. Weight in a distant band can pull a mark far out, and the centre too.", "The U lowers the filled states of the shell that it acts on and raises the empty ones, so these figures depend on its size.", "The shares of the highest filled and the lowest empty state are means over any states that are degenerate with them. Those within 0.3 eV can differ, since a flatter band nearby can outweigh that state.", "The rest of the states lies in shells that aren't named, such as most elements' outer s, or in no orbital, as between the atoms. At the lowest empty state it is so large that the named shells are a poor description. Most metals' empty p shells aren't projected on, so their neighbours' counts and shares take in part of that weight.", "These states are calculated without spin–orbit coupling, which would split In 5p.", "The remaining notes are on the crystal's structure and ground state.", "In our tests on five chlorides and bromides, the gap in r²SCAN with a U was up to 1.5 eV too narrow.", "r²SCAN+U can choose the wrong magnetic order, or give one to a crystal that really has none."], "structure": {"cell": {"a": 6.173, "c": 11.542}, "sites": [["Ag", "2a", 0, 0, 0], ["Mn", "2a", 0, 0, 0.3304], ["In", "2a", 0, 0, 0.6667], ["Cl", "4c", 0.1875, 0.1875, 0.4993], ["Cl", "4c", 0.206, 0.206, 0.174], ["Cl", "4c", 0.2034, 0.2034, 0.823]], "relaxed_in": "r²SCAN+U (U = 1.7 eV on Mn)", "starting_structure": "a calculated one from the Alexandria database"}, "values": {"filled_shells": {"Ag 4d": {"electrons_per_atom": 9.9, "centre_eV": -1.56, "lower_mark_eV": -3.3, "upper_mark_eV": -0.2}, "Mn 3d": {"electrons_per_atom": 5.2, "centre_eV": -3.34, "lower_mark_eV": -4.6, "upper_mark_eV": -1.3}, "In 5s": {"electrons_per_atom": 0.8, "centre_eV": -7.28, "lower_mark_eV": -15.4, "upper_mark_eV": -4.2}, "In 5p": {"electrons_per_atom": 1.4, "centre_eV": null, "lower_mark_eV": null, "upper_mark_eV": -2.7}, "Cl 3p": {"electrons_per_atom": 5.5, "centre_eV": -2.71, "lower_mark_eV": -4.6, "upper_mark_eV": -1.1}}, "shares_within_0.3_eV_of_the_valence_band_top_percent": {"Ag 4d": 50, "Cl 3p": 45, "Mn 3d": 2, "In 5p": 1, "the rest": 2}, "shares_within_0.3_eV_of_the_conduction_band_bottom_percent": {"In 5s": 41, "Cl 3p": 20, "Mn 3d": 1, "In 5p": 1, "the rest": 37}, "shares_of_the_highest_filled_state_percent": {"Cl 3p": 49, "Ag 4d": 44, "Mn 3d": 5, "the rest": 1}, "shares_of_the_lowest_empty_state_percent": {"In 5s": 39, "Cl 3p": 16, "Mn 3d": 1, "the rest": 44}}, "ground_state": {"method": "r²SCAN+U", "program": "our DFT code", "energy_above_hull_meV_per_atom": 30, "magnetic_order": "antiferromagnetic"}, "notes_on_the_results": {"notes": ["Part of In 5p lies far down, among the s bands, which pull its lower mark down to −15.1 eV, and can pull its centre too, which comes out at −8.43 eV, so neither is given as a value."]}, "run_times": {"this_property": ["Our DFT code, r²SCAN+U single point with density of states (36 atoms, 36 k-points, 225-point k-mesh for the density of states, spin-polarised): 15 min on 16 vCPUs (Intel Xeon)."]}}